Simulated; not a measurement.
{"formula": "K2SrThS4", "space_group": "P2/m", "property": "refractive index and optical absorption", "method": {"name": "r²SCAN+rVV10 by independent particles, moved to HSE06's gap, without excitons, local fields, phonons or spin–orbit coupling", "program": "dft", "known_error": "In our tests on 54 crystals with direct gaps over 1.2 eV, it missed the refractive index measured below the gap by 3% on average, while Abbe numbers were about a quarter too high, and absorption near the edge was often only half the measured."}, "notes": ["The onsets share the error of HSE06's gap. In our tests on 150 semiconductors to which it gave 1 to 4 eV, HSE06 missed the measured gap by 0.3 eV on average, and was up to about 1 eV too narrow in ionic ones.", "The remaining notes are on the crystal's structure and ground state.", "The gap in r²SCAN+rVV10 is typically 20 to 30% too narrow, by our tests."], "structure": {"cell": {"a": 7.362, "b": 4.252, "c": 7.654, "beta": 108.5}, "sites": [["K", "1a", 0, 0, 0], ["K", "1e", 0.5, 0.5, 0], ["Sr", "1f", 0, 0.5, 0.5], ["Th", "1g", 0.5, 0, 0.5], ["S", "2m", 0.2585, 0, 0.712], ["S", "2n", 0.279, 0.5, 0.2897]], "relaxed_in": "r²SCAN+rVV10", "starting_structure": "a calculated one from the Alexandria database"}, "values": {"refractive_index_at_long_wavelengths": 2.09, "electronic_permittivity": 4.37, "refractive_index_at_589_nm": 2.18, "refractive_index_at_589_nm_by_polarisation": {"at 37° from c": 2.1, "along b": 2.21, "at 19° from a": 2.23}, "birefringence_at_long_wavelengths": 0.105, "birefringence_at_589_nm": 0.127, "abbe_number": 16, "onset_of_direct_absorption_at_1_per_μm_eV": 3.84, "onset_above_band_gap_eV": 0.6, "onset_of_direct_absorption_at_10_per_μm_eV": 4.16, "direct_absorption_at_589_nm_per_μm": 0, "efficiency_of_an_ideal_solar_cell_0.5_μm_thick_by_direct_absorption_percent": 0.8}, "ground_state": {"method": "r²SCAN+rVV10", "program": "dft", "energy_above_hull_meV_per_atom": 10, "magnetic_order": "none"}, "notes_on_the_results": {"notes": ["Every transition is moved up by 0.53 eV, which makes the least direct gap 3.26 eV, as in HSE06. That is also its band gap, to within 0.02 eV.", "The transition across r²SCAN+rVV10's least direct gap, at Γ, is weak: its Kane energy 2|p|²/m is 0.07 eV, as a mean over polarisations. The first transition at that point whose mean Kane energy is 1 eV or more lies 0.76 eV higher.", "Direct absorption that is under 1 per μm, but can still matter in a thick piece, begins at the least direct gap of 3.26 eV.", "Some polarisation reaches 1 per μm at 3.43 eV, and at 4.08 eV all of them do, a spread of 0.65 eV. The first polarisation lies at 54° from c and the last at 22° from c, 75° apart. In between, the strongest absorption falls back to 1.1 per μm, at 3.72 eV.", "Up to 10 eV, the mean ε₂, smoothed by 0.1 eV, has peaks of 4.7 at 4.5 eV, 6.1 at 5.4 eV and 5.4 at 8.0 eV."]}, "run_times": {"this_property": ["HSE06 single point with band energies (8 atoms, 48 k-points, bands at 6 k-points): 8 s on 16 vCPUs (AMD EPYC).", "r²SCAN+rVV10 single point with independent-particle optics (8 atoms, 80 k-points, 90 bands, k·p interpolation between the k-points): 38 s on 4 vCPUs (Intel Xeon).", "r²SCAN+rVV10 single point with independent-particle optics (8 atoms, 80 k-points, 1 k-point for the optics, 35 empty bands): 14 s on 4 vCPUs (AMD EPYC).", "Together these used 5.6 vCPU-minutes."]}}